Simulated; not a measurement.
{"formula": "InGaIrO6", "space_group": "P-31c", "property": "band gap", "method": {"name": "HSE06, without phonons or spin–orbit coupling", "program": "dft", "known_error": "In our one test on a magnet of a 4d or 5d metal HSE06's gap was about 2 eV wider than the measured one, and in 44 magnetic insulators of 3d metals it missed by 0.7 eV on average."}, "notes": ["Whether the gap is direct is judged in the zone of the magnetic cell, which is twice as large as the crystal's primitive cell and folds its bands.", "Spin–orbit coupling, which is left out, may change this gap.", "The remaining notes are on the crystal's structure and ground state.", "The magnetic orders were compared without spin–orbit coupling, which is strong on Ir, and can change which is lowest.", "r²SCAN can choose the wrong magnetic order, or give one to a crystal that really has none."], "caution": "Some of these results are doubtful; see the notes after them.", "values": {"band_gap_eV": 1.64, "gap_type": "indirect, but nearly direct", "least_direct_gap_eV": 1.66, "band_gap_with_spin_orbit_eV": null}, "structure": {"cell": {"a": 5.084, "c": 9.082}, "sites": [["In", "2b", 0, 0, 0], ["Ga", "2c", "1/3", "2/3", 0.25], ["Ir", "2d", "2/3", "1/3", 0.25], ["O", "12i", 0.0061, 0.359, 0.6349]], "relaxed_in": "r²SCAN", "starting_structure": "a calculated one from the Alexandria database"}, "ground_state": {"method": "r²SCAN", "program": "dft", "energy_above_hull_meV_per_atom": 49, "band_gap_eV": 0.51, "band_gap_with_spin_orbit_eV": 0.43, "magnetic_order": "antiferromagnetic", "kind_of_order_is_decided_in_this_method": false}, "notes_on_the_results": {"notes": ["HSE06 can hold up moments and open a false gap in a compound of a 4d or 5d metal that is really a metal, as many ruthenates and molybdates are.", "HSE06 with spin–orbit coupling isn't set up here for magnets. The change that the coupling makes in r²SCAN would leave a gap of 1.56 eV, but what it does to this partly filled shell there needn't hold in HSE06.", "The remaining notes are on the crystal's structure and ground state.", "The magnetic order is undecided, since the states that were compared may fill their orbitals differently."]}, "run_times": {"this_property": ["HSE06 single point with band energies (36 atoms, 16 k-points, bands at 7 k-points, spin-polarised): 1.8 min on 16 vCPUs (AMD EPYC)."]}}